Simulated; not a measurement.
{"formula": "Rb2K3NpS6", "space_group": "C2/m", "property": "relaxed structure and formation energy", "method": {"name": "r²SCAN+rVV10", "program": "dft", "known_error": "On compounds of Pa to Cm in our tests, with or without rVV10, it missed over 50 measured formation enthalpies by 0.07 to 0.08 eV per atom and 147 volumes by 2.2% on average."}, "notes": ["A learned potential took the relaxation's first steps, and DFT finished it. No distortion of lower symmetry was looked for, except any that an order of spins or orbitals brings, so the crystal may be unstable against one.", "The values with spin–orbit coupling rest on a further run, with no atom moved. All the others leave it out. With Pa to Cm we haven't tested the coupling's effect on the formation energy against measurement, and it can differ much between functionals and between programs.", "The hull is built from a list of measured and predicted phases of these elements, in the same method. Most of those were relaxed by a learned potential and then loosely by DFT, which in a few left the potential's cell as it was.", "In our tests the cohesive energies of Th to Cm missed by up to 1 eV per atom.", "A label such as K1 counts that element's sites, in the structure's order.", "The formation energy is relative to bcc Rb, bcc K, α-Np and orthorhombic S₈.", "Our list of phases has no other structure of this formula, so none was compared.", "Neptunium has no stable isotope, so this crystal is radioactive.", "With spin–orbit coupling a gap in r²SCAN+rVV10 is usually too narrow, so it needn't be nearer the real one than the gap without."], "caution": "Some of these results are doubtful; see the notes after them.", "values": {"formation_energy_eV_per_atom": -1.302, "energy_above_hull_meV_per_atom": 137, "cohesive_energy_eV_per_atom": 3.62, "band_gap_eV": 0.54, "gap_is_direct": true, "least_direct_gap_eV": 0.54, "density_g_per_cm3": 3.32, "volume_Å3_per_atom": 29.95, "magnetic_order": "none", "formation_energy_with_spin_orbit_eV_per_atom": -1.325, "band_gap_with_spin_orbit_eV": 0.37, "least_direct_gap_with_spin_orbit_eV": 0.41, "dimensions_of_bonding": 3, "is_polar": false, "nearest_neighbours_Å": {"Np–S": 2.49, "K–S": 3.07, "Rb–S": 3.24}, "neighbours": {"Rb": "6 S (4 at 3.24 and 2 at 3.28 Å)", "K1": "6 S (4 at 3.07 and 2 at 3.81 Å)", "K2": "6 S (2 at 3.12, 2 at 3.15 and 2 at 3.57 Å) [KS₆ octahedron, uneven bonds, angles 69 to 98°]", "Np": "6 S (2 at 2.49 and 4 at 2.53 Å) [NpS₆ octahedron]", "S1": "1 Np at 2.49 Å, 3 K (2 at 3.15 and 1 at 3.81 Å) and 2 Rb at 3.24 Å", "S2": "1 Np at 2.53 Å, 3 K (1 at 3.07, 1 at 3.12 and 1 at 3.57 Å) and 2 Rb at 3.24 and 3.28 Å"}, "lowest_mixture_of_other_formulas": [{"formula": "K2NpS3", "space_group": "C2/m", "share_of_atoms": 0.5, "formation_energy_eV_per_atom": -1.769, "structure_is_from": "Alexandria"}, {"formula": "RbKS2", "space_group": "P-62m", "share_of_atoms": 0.333, "formation_energy_eV_per_atom": -1.113, "structure_is_from": "OQMD"}, {"formula": "Rb2S2", "space_group": "P-62m", "share_of_atoms": 0.167, "formation_energy_eV_per_atom": -1.103, "structure_is_from": "the Materials Project"}], "energy_above_that_mixture_meV_per_atom": 137}, "structure": {"cell": {"a": 7.861, "b": 13.361, "c": 7.354, "beta": 111.5}, "sites": [["Rb", "4g", 0, 0.1644, 0], ["K", "2c", 0, 0, 0.5], ["K", "4h", 0, 0.3242, 0.5], ["Np", "2b", 0, 0.5, 0], ["S", "4i", 0.3142, 0, 0.2104], ["S", "8j", 0.204, 0.3664, 0.215]], "relaxed_in": "r²SCAN+rVV10", "before_relaxation": {"source": "a calculated one from the Alexandria database", "space_group": "C2/m", "cell": {"a": 7.95, "b": 13.651, "c": 7.553, "beta": 111.55}, "sites": [["Rb", "4g", 0, 0.1668, 0], ["K", "2c", 0, 0, 0.5], ["K", "4h", 0, 0.3342, 0.5], ["Np", "2b", 0, 0.5, 0], ["S", "4i", 0.31, 0, 0.2012], ["S", "8j", 0.2011, 0.3688, 0.2128]]}}, "notes_on_the_results": {"notes": ["With a gap as narrow as this crystal's, r²SCAN+rVV10 can put the wrong valley lowest, as it does in Ge.", "No moments survive from a start with parallel spins. The first, coarse run had moments, which died in the relaxation.", "The band gap is direct, at the zone-boundary point k = (0.5, 0.5, −0.5). The conduction bands are as low at the zone-boundary point k = (0, 1, 0.5), to within 0.01 eV. Here k is in the reciprocal axes of the conventional cell.", "Spin–orbit coupling changes the gap by at most a third, and on average narrows the direct gaps by under a third of the least one, so the bands are taken not to be inverted by it.", "At its size, the gap in r²SCAN+rVV10 is typically 20 to 40% too narrow, by our tests, and can be under half the real one."]}, "run_times": {"relaxation_and_ground_state": ["The learned potential PET-OMat, first guess at the structure, which DFT may not use (12 atoms): 6 s on 4 vCPUs (AMD EPYC).", "r²SCAN+rVV10 single point, 2 runs (12 atoms): 68 s (36 k-points) and 88 s (3×3×3 k-mesh, spin-polarised) on 4 vCPUs (Intel Xeon).", "r²SCAN+rVV10 single point, 3 runs (12 atoms): from 23 s (5×5×5 k-mesh) to 77 s (3×3×3 k-mesh, spin-polarised) on 16 vCPUs (Intel Xeon), summing to 2.1 min.", "r²SCAN+rVV10 relaxation, 2 runs (12 atoms, 5×5×5 k-mesh, spin-polarised, 7 steps): 1.8 to 6.0 min each on 16 vCPUs.", "r²SCAN+rVV10 single point with band energies, 3 runs (12 atoms, 80 k-points): from 10 s (bands at 39 k-points) to 22 s (bands at 29 k-points) on 16 vCPUs, summing to 44 s.", "r²SCAN+rVV10+SOC single point with band energies, 2 runs (12 atoms, 36 k-points): 26 s (bands at 9 k-points) and 2.4 min (with a search for the band edges over many further k-points) on 16 vCPUs (AMD EPYC).", "Together these used 3.8 vCPU-hours."]}}